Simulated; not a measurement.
{"formula": "Ba3Pd4Si4", "space_group": "Immm", "property": "optical response and colour of a metal", "method": {"name": "r²SCAN", "program": "dft", "known_error": "In our tests on 21 metals, its reflectance near 633 nm missed the measured one by 4 percentage points in the median, but by 19 to 28 in copper, TiN and AuAl₂, and in an earlier test by 38 in VN."}, "notes": ["The spectrum is that of independent particles, without local fields or spin–orbit coupling. The free electrons' damping isn't calculated, but taken as 0.1 eV. The transitions between bands are smeared by 0.1 eV, and their lifetimes, which would smooth peaks and dips, are left out.", "A reflectance is a flat surface's at normal incidence, and the colour is that of its mirror reflection in daylight. They and ε are means over polarisations. The film is free-standing and has that mean ε, and the sunlight is AM1.5G. The sphere is far smaller than the wavelength, and a value for a range is a mean over photon energy. The dip is the lowest clear local minimum from 390 to 750 nm, and its place is only rough.", "The lowest plasmon is taken as the first energy at which ε₁ rises through zero with an ε₂ under 2, or under 5 if that zero is sharp. The strongest peak of energy loss can lie far higher. Over 8 eV ε₁ often grazes zero, so the plasmon can be many eV wide, and another zero could have counted. Its energy hasn't been tested against measurement."], "values": {"unscreened_plasma_energy_of_free_electrons_eV": 3.36, "least_unscreened_plasma_energy_over_polarisations_eV": 2.5, "polarisation_of_plasmon_and_onset": "along a", "lowest_plasmon_eV": 11.94, "interband_onset_eV": null, "reflectance_percent": {"450 nm": 34, "550 nm": 52, "633 nm": 58, "650 nm": 58}, "permittivity_at_633_nm": {"ε1": -5.4, "ε2": 10}, "dip_in_reflectance": {"wavelength_nm": 420, "reflectance_percent": 28}, "interband_ε2": {"0.5 eV": 37, "0.75 eV": 30, "1 eV": 43, "1.25 eV": 24, "1.5 eV": 16, "2 eV": 9.5, "3 eV": 6.1, "5 eV": 5.6}, "plasmonic_quality_−ε1/ε2_at_633_nm": 0.53, "colour_CIELAB": {"L*": 78, "a*": -2, "b*": 18, "C*": 18}, "sunlight_absorbed_by_an_opaque_piece_percent": 44, "daylight_through_a_10_nm_film_percent": 47, "width_of_hyperbolic_range_eV": 0.0, "absorption_of_a_small_sphere_in_water_um2_per_um3": {"400 to 700 nm": 29, "700 to 1350 nm": 7.3}, "mean_interband_ε2_from_800_to_2500_nm": 30}, "structure": {"cell": {"a": 4.379, "b": 4.651, "c": 24.684}, "sites": [["Ba", "2a", 0, 0, 0], ["Ba", "4j", 0.5, 0, 0.1456], ["Pd", "4i", 0, 0, 0.2479], ["Pd", "4j", 0.5, 0, 0.398], ["Si", "4i", 0, 0, 0.4525], ["Si", "4j", 0.5, 0, 0.2942]], "relaxed_in": "r²SCAN", "starting_structure": "a calculated one from the Alexandria database"}, "ground_state": {"method": "r²SCAN", "program": "dft", "energy_above_hull_meV_per_atom": 107, "magnetic_order": "none"}, "notes_on_the_results": {"notes": ["The free electrons' plasma energy is 3.36 eV (4.1 along a, 3.3 along b and 2.5 along c). The plasmon is given for light polarised along a, where the crystal conducts best. That polarisation's ε₁ first rises through zero at 2.76 eV, but with an ε₂ of 3.9 that is too damped to count as a plasmon. With such a loss a zero counts only if its width is under a fifth of its energy, and this one's width is 0.59 eV. The lowest zero that is sharp, or has little loss, is the plasmon at 11.94 eV. By axis, the lowest plasmons are: none under 8 eV (a zero at 2.76 eV is too damped) along a, none under 8 eV (a zero at 1.38 eV is too damped) along b and 2.85 eV (a zero at 0.55 eV is too damped) along c.", "Up to 8 eV, the mean ε₂ of the transitions between bands has local peaks of 43 at 1.0 eV and 7.7 at 4.3 eV. For light polarised along a, the ε₂ of the transitions between bands is already over 1 at 0.3 eV, the lowest energy that is looked at, so no onset is given. A clear window, in which it stays under 1 just above the plasmon, is looked for only where the plasmon lies under 5 eV.", "At 633 nm, by axis, ε is −7.3 + 10i along a, 4.8 + 10i along b and −14 + 9.7i along c. Depending on the polarisation, it reflects 61% along a, 37% along b and 76% along c, a contrast of 38 points by the unrounded values.", "Between 0.5 and 5 eV, a small sphere of it in water absorbs with its most prominent peak at 2.64 eV, where its cross-section for each volume is 52 μm² per μm³ and ε is −2.9 + 3.3i for the polarisation that absorbs most. By 5 eV that cross-section has risen further, to 65. The sphere's plasmon needs ε₁ near −3.5 and a small ε₂.", "From 1.38 eV to 2.84 eV, ε₁ is negative for one polarisation and positive for another, and that is the widest of several such stretches. But to count as hyperbolic it has to be larger in size than ε₂ in both, and no such range is 0.05 eV wide. Within that stretch it comes nearest at 1.76 eV, where ε is −8.2 + 13i along a, 5.5 + 8.7i along b and −16 + 16i along c."]}, "run_times": {"this_property": ["r²SCAN single point with independent-particle optics (11 atoms, 240 k-points, 169 bands, k·p interpolation between the k-points): 3.9 min on 4 vCPUs (Intel Xeon)."]}}